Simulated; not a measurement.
{"formula": "HfZrO4", "space_group": "Cmmm", "property": "point defect", "of": {"defect": "Fe on Hf's site"}, "method": {"name": "HSE06 supercell at one k-point, with the atoms relaxed from where r²SCAN left them after a search in PBEsol, and corrected for its size, with r²SCAN's changes of energy in a larger supercell of 144 atoms", "program": "VASP 6.6.1, with our DFT code for the band gap and the permittivities, and pydefect 0.10.1 for the correction", "known_error": "Twelve levels of V to Ni in five semiconductors, none an oxide or halide, lay 0.2 eV too near the valence band on average and up to 0.75; those tests had no larger supercell and no relaxation in the hybrid."}, "notes": ["Charges from +2 to −4 were calculated, in a supercell of 72 atoms whose images lie 9.7 Å apart. There, at one mean-value k-point, away from Γ, VASP relaxed 40 defect structures with PBEsol, and then, with r²SCAN, the best at each charge that the defect held. A relaxation stops, often at its first step in the second functional, once it is predicted to gain under 4 meV more in the first or 8 meV in the second, and that gain is counted. One that runs out of steps may have up to 50 meV left. The size correction (after Kumagai and Oba) uses a static permittivity of 27 to 32 by axis.", "Only the nearest neighbours are listed, so longer bonds may be left out.", "The remaining notes are on the crystal's structure and ground state.", "The gap in r²SCAN is typically 20 to 30% too narrow, by our tests."], "caution": "Some of these results are doubtful; see the notes after them.", "values": {"host_band_gap_eV": 5.31, "stable_charges": [2, 0, -1, -2], "further_charges_may_be_stable": true, "transition_levels": [{"charges": "+2/0", "above_valence_band_eV": 0.37, "below_conduction_band_eV": 4.94}, {"charges": "0/-1", "above_valence_band_eV": 0.54, "below_conduction_band_eV": 4.77}, {"charges": "-1/-2", "above_valence_band_eV": 2.98, "below_conduction_band_eV": 2.32}], "capture_of_a_carrier": {"charge_before": -2, "captures": "hole", "zero_phonon_line_eV": 2.98, "relaxation_energy_eV": 1.1, "mean_phonon_energy_meV": 71, "huang_rhys_factor": 15.6, "classical_barrier_to_nonradiative_capture_eV": 0.8, "emission_peak_if_radiative_eV": 1.88, "emission_width_at_300_K_eV": 0.7}}, "structure": {"cell": {"a": 6.856, "b": 6.871, "c": 3.238}, "sites": [["Hf", "2a", 0, 0, 0], ["Zr", "2c", 0.5, 0, 0.5], ["O", "4g", 0.3043, 0, 0], ["O", "4j", 0, 0.1935, 0.5]], "relaxed_in": "r²SCAN", "starting_structure": "a calculated one from the Materials Project"}, "ground_state": {"method": "r²SCAN", "program": "our DFT code", "energy_above_hull_meV_per_atom": 52, "magnetic_order": "none"}, "notes_on_the_results": {"notes": ["VASP then relaxed the perfect cell and seven of the defect's structures in HSE06, on the same lattice. The perfect cell's atoms moved by up to 0.01 Å, which gained 0.01 eV, and the defect's structures were given the same moves beforehand. The valence-band top is the perfect cell's highest level, moved by r²SCAN's step from its k-point to the true top. The gap of 5.31 eV is HSE06's by our DFT code on r²SCAN's structure, plus the 0.01 eV by which relaxing widened it at the cell's k-point. These values leave out spin–orbit coupling, which hardly changes the ground state's gap.", "With r²SCAN, VASP also relaxed the states that are stable or nearly so in a larger supercell, of 144 atoms whose images lie 13.7 Å apart, and corrected them likewise. That changed their energies by +0.05 eV at +2, +0.01 eV at +1, −0.04 eV at 0, −0.01 eV at −1, +0.03 eV at −2 and −0.02 eV at −3. HSE06 wasn't run in that cell, and its energies at those charges are given the same changes.", "As the Fermi level rises through the gap, the defect's charge goes from +2 to 0, then −1, then −2. (+2/0) lies 0.37 eV above the valence-band top and 4.94 eV below the conduction-band bottom. It takes more than one electron at once, but there the charge +1 lies 0.02 eV higher, so near that a negative U isn't shown. (0/−1) lies 0.54 eV above the valence-band top and 4.77 eV below the conduction-band bottom. (−1/−2) lies 2.98 eV above the valence-band top and 2.32 eV below the conduction-band bottom.", "Counting from the valence-band top, the study from r²SCAN's energies, in HSE06's gap of 5.30 eV on r²SCAN's structure, has (+1/0) at 1.05 eV; (0/−1) at 1.19 eV; (−1/−2) at 3.35 eV; (−2/−3) at 5.14 eV.", "At a charge of −2, with four unpaired electrons and 95% of the atoms' spin on one Fe, it has 6 O at 2.10 to 2.22 Å, where Hf had 6 O at 2.09 Å. At a charge of −1, with five unpaired electrons and 88% of the atoms' spin on one Fe, it has 6 O at 2.08 Å, where Hf had 6 O at 2.09 Å. At a charge of 0, with four unpaired electrons and 92% of the atoms' spin on one Fe, it has 6 O at 1.93 to 2.11 Å, where Hf had 6 O at 2.09 Å. At a charge of +2, with four unpaired electrons and 73% of the atoms' spin on one Fe, it has 6 O at 1.82 to 2.00 Å, where Hf had 6 O at 2.09 Å.", "In HSE06 some of the charge is in a band at a charge of −3, so that state is left out.", "The defect's own relaxation in HSE06 gained 0.39 eV at +2, 0.02 eV at +1, 0.01 eV at 0, 0.00 eV at −1, 0.03 eV at −2 and 0.06 eV at −4.", "At a charge of −2 the defect can capture a hole from the valence-band top, which frees 2.98 eV. The atoms then move, by 1.3 amu^½ Å in mass-weighted distance, and give 1.10 eV to phonons, so the emission peaks at 1.88 eV. Of that relaxation, 0.35 eV is the correction for the cell's size, mostly for the ions' polarisation beyond it. The motion and its forces are only those within the cell. By the forces that set off that motion, the phonons' mean energy is 71 meV, and so the Huang–Rhys factor is 16. That makes the band 0.66 eV wide at half its height in the cold, and 0.70 eV at 300 K. The two states' parabolas cross 0.80 eV up, which is the classical barrier to capture without light. Any error in HSE06's gap passes into these energies. Stiff modes rule the phonons' mean energy, so the Huang–Rhys factor is a lower bound. This isn't the light of a transition within Fe's own d or f shells, which wasn't calculated. In our one test, HSE06 put the emission of C in GaN 0.6 eV too low.", "At a charge of −4 at least one starting structure didn't settle, or rearranged the whole cell, and is left out. Where Fe has a partly filled d or f shell, its levels are less sure, since its starting structures and spins are r²SCAN's, and a hybrid too can misplace such a shell.", "In the study in r²SCAN, the last hole at a charge of +2 is bound hardly more deeply, if at all, than one that traps itself in the perfect crystal, which gains 0.34 eV with its self-interaction avoided. So it may belong or pass to the host, and that charge may not be stable. HSE06 often makes so wide a gap too narrow, by a few tenths of an eV or, in the widest, by over 2 eV, so levels may lie further from one edge or both than is given, and one just inside the true gap may be missed.", "The remaining notes are on the crystal's structure and ground state.", "Another structure of this formula, one from the Materials Project in space group I4_1md, lies 15 meV per atom below the crystal."]}, "run_times": {"this_property": ["Our DFT code, r²SCAN single point (6 atoms, 128 k-points): 6 s on 4 vCPUs (AMD EPYC).", "Our DFT code, HSE06 single point (6 atoms, 64 k-points): 6 s on 16 vCPUs (AMD EPYC).", "Our DFT code, r²SCAN single point with band energies (6 atoms, 216 k-points, bands at 4 k-points): 4 s on 4 vCPUs (AMD EPYC).", "Our DFT code, r²SCAN DFPT Γ-point phonons, permittivity and Born charges with their ground state (6 atoms, 128 k-points, 128-point k-mesh for the density and further k-points of its own for the field's response): 28 s on 4 vCPUs (AMD EPYC).", "pydefect, finite-size charge corrections, 51 runs: 2 to 4 s each on 4 vCPUs, summing to 2.1 min.", "Its runs, timed or not, include those on the perfect crystal, and the semilocal search for the defect's structures."]}}